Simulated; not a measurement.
{"formula": "Cd2OS", "space_group": "Pnma", "property": "effective masses", "method": {"name": "r²SCAN without spin–orbit coupling or phonons, as the bare bands' conductivity masses, averaged over each edge's carriers at 300 K", "program": "The DFT code and BoltzTraP2 26.3.1"}, "notes": ["A carrier's mass is the harmonic mean over directions.", "The distance to the next band is the least at one k-point, among the states within 0.1 eV of the edge.", "Coordinates of k are in the reciprocal axes of the conventional cell.", "The remaining notes are on the crystal's structure and ground state.", "The gap of an oxide of Zn, Cd, In or tetravalent Sn in r²SCAN is often half the real one."], "caution": "Some of these results are doubtful; see the notes after them.", "structure": {"cell": {"a": 5.915, "b": 3.706, "c": 13.819}, "sites": [["Cd", "4c", 0.1517, 0.25, 0.1844], ["Cd", "4c", 0.2916, 0.25, 0.9168], ["O", "4c", 0.2802, 0.25, 0.3292], ["S", "4c", 0.2343, 0.25, 0.5678]], "relaxed_in": "r²SCAN", "starting_structure": "a calculated one from the Open Quantum Materials Database"}, "values": {"electron_mass_mₑ": 0.14, "electron_density_of_states_mass_mₑ": 0.13, "effective_density_of_conduction_states_at_300_K_per_cm3": 1.2e+18, "conduction_bottom_at": "Γ", "distance_to_the_next_conduction_band_eV": 1.67, "hole_mass_mₑ": 0.74, "hole_masses_by_direction_mₑ": {"along b": 0.27, "along c": 3.6, "along a": 30}, "hole_density_of_states_mass_mₑ": 3.6, "effective_density_of_valence_states_at_300_K_per_cm3": 1.7e+20, "valence_top_at": "near k = (0.24, 0, 0)", "distance_to_the_next_valence_band_eV": 0.0}, "ground_state": {"method": "r²SCAN", "program": "dft", "energy_above_hull_meV_per_atom": 101, "magnetic_order": "none"}, "notes_on_the_results": {"notes": ["The valence band comes within 0.02 eV of its top at Γ too.", "HSE06 puts a band edge in another valley, so the masses may differ from these.", "The gap of these bands, 0.54 eV, is well under HSE06's with spin–orbit coupling, 1.14, so a light band's mass is probably too light.", "The remaining notes are on the crystal's structure and ground state.", "Another structure of this formula, one from Alexandria in space group I-42d, lies 29 meV per atom below the crystal."], "on_the_method": {"known_error": "These bands' gap is far from HSE06's, which our tests don't cover, and a light band's mass can then be off by a factor of two or more."}}, "run_times": {"this_property": ["r²SCAN single point with band energies, 6 runs (16 atoms, 80 k-points): from 13 s (bands at 93 k-points) to 25 s (bands at 244 k-points) on 16 vCPUs (Intel Xeon), summing to 1.9 min.", "BoltzTraP2, band interpolation and Boltzmann transport (16 atoms, 6 bands, 602 irreducible k-points): 17 s on 4 vCPUs (AMD EPYC).", "Together these used 32 vCPU-minutes."]}}